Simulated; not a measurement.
{"formula": "BaTeO3", "space_group": "P2_1/m", "property": "phonon spectrum", "method": {"name": "harmonic phonons by finite displacements in r²SCAN", "program": "Our DFT code for the forces and phonopy 4.13 for the interpolation, with our own scripts for the force constants and sums", "known_error": "In our tests of r²SCAN, 11 of 136 crystals with a measured structure had an imaginary mode, and in 7 crystals whose lowest mode was at 20i to 73i cm⁻¹, VASP's lay within 9 cm⁻¹ of it."}, "notes": ["The force constants are from frozen waves at 8 distinct wavevectors, on a superlattice that is at least 9 Å across.", "The LO–TO splitting is from Born charges and ε∞ found by perturbation theory in our DFT code with r²SCAN.", "The optical frequencies at Γ are without the shift of the longitudinal modes.", "The zone's boundary is listed only where a wave doubles the cell.", "The dispersion's lines are in the reciprocal axes of the conventional cell, and run from Γ up to the wave that doubles the primitive cell. A point with * is interpolated, which is least sure for the lowest branches, and can make a real mode imaginary. At ζ = 0 the longitudinal modes have their shift for that direction. On a superlattice under 10 Å across, a low mode with * can be off by half or more, as one was in our test of HfVGe.", "A negative frequency is an imaginary one.", "Wavevectors q are in the reciprocal axes of the conventional cell.", "The values leave out spin–orbit coupling.", "The remaining notes are on the crystal's structure and ground state.", "The gap in r²SCAN is typically 20 to 30% too narrow, by our tests."], "caution": "Some of these results are doubtful; see the notes after them.", "values": {"has_imaginary_modes": true, "most_imaginary_frequency_cm-1": -37, "most_imaginary_at": "q = (1/2, 0, 0)", "highest_frequency_cm-1": 763, "optical_frequencies_at_gamma_cm-1": [55, 60, 66, 82, 89, 97, 103, 114, 115, 141, 161, 165, 182, 186, 196, 298, 312, 321, 329, 350, 366, 651, 661, 672, 694, 735, 748], "highest_longitudinal_frequency_at_gamma_cm-1": 763, "frequencies_at_zone_boundary_cm-1": {"q = (1/2, 0, 0)": [-37, 56, 57, 71, 81, 86, 96, 96, 114, 119, 124, 132, 141, 145, 155, 160, 167, 173, 301, 310, 333, 346, 372, 400, 686, 687, 694, 723, 744, 754], "q = (1/2, 0, 1/2)": [20, 50, 67, 70, 86, 86, 91, 95, 109, 114, 124, 130, 134, 139, 147, 155, 185, 185, 299, 312, 332, 353, 374, 396, 684, 689, 702, 705, 746, 754], "q = (0, 0, 1/2)": [34, 38, 42, 47, 72, 77, 77, 89, 96, 100, 113, 135, 147, 148, 174, 178, 184, 197, 303, 309, 319, 325, 374, 399, 660, 663, 676, 690, 750, 758], "q = (1/2, 1/2, 1/2)": [38, 38, 65, 65, 79, 79, 103, 103, 108, 108, 129, 129, 143, 143, 152, 152, 190, 190, 321, 321, 346, 346, 366, 366, 694, 694, 703, 703, 746, 746], "q = (0, 1/2, 0)": [46, 46, 66, 66, 78, 78, 86, 86, 93, 93, 115, 115, 158, 158, 189, 189, 206, 206, 302, 302, 328, 328, 357, 357, 654, 654, 729, 729, 738, 738], "q = (1/2, 1/2, 0)": [49, 49, 62, 62, 77, 77, 103, 103, 113, 113, 133, 133, 141, 141, 145, 145, 187, 187, 321, 321, 344, 344, 368, 368, 696, 696, 706, 706, 746, 746], "q = (0, 1/2, 1/2)": [54, 54, 68, 68, 73, 73, 85, 85, 103, 103, 112, 112, 162, 162, 185, 185, 208, 208, 298, 298, 321, 321, 365, 365, 654, 654, 716, 716, 746, 746]}, "dispersion_cm-1": {"(ζ, 0, 0)": {"ζ = 0": [0, 0, 0, 55, 60, 66, 82, 89, 97, 104, 115, 132, 141, 161, 165, 182, 186, 211, 299, 312, 321, 349, 363, 366, 661, 672, 693, 729, 748, 750], "ζ = 1/4*": [36, 39, 49, 71, 72, 80, 89, 90, 94, 106, 124, 130, 139, 153, 164, 168, 170, 192, 304, 308, 330, 347, 367, 384, 677, 679, 692, 730, 737, 755], "ζ = 1/2": [-37, 56, 57, 71, 81, 86, 96, 96, 114, 119, 124, 132, 141, 145, 155, 160, 167, 173, 301, 310, 333, 346, 372, 400, 686, 687, 694, 723, 744, 754]}, "(0, ζ, 0)": {"ζ = 0": [0, 0, 0, 60, 66, 82, 87, 89, 97, 103, 114, 115, 141, 161, 182, 186, 196, 213, 309, 312, 321, 329, 350, 366, 651, 661, 693, 735, 740, 748], "ζ = 1/4*": [23, 37, 48, 68, 72, 77, 87, 89, 97, 100, 112, 113, 144, 171, 182, 186, 198, 212, 304, 307, 325, 330, 351, 363, 651, 659, 707, 736, 737, 746], "ζ = 1/2": [46, 46, 66, 66, 78, 78, 86, 86, 93, 93, 115, 115, 158, 158, 189, 189, 206, 206, 302, 302, 328, 328, 357, 357, 654, 654, 729, 729, 738, 738]}, "(0, 0, ζ)": {"ζ = 0": [0, 0, 0, 55, 60, 66, 82, 89, 97, 109, 115, 141, 154, 161, 165, 182, 186, 200, 299, 312, 321, 329, 366, 403, 660, 661, 672, 693, 748, 760], "ζ = 1/4*": [19, 24, 45, 49, 57, 70, 85, 89, 93, 108, 112, 144, 145, 152, 172, 180, 185, 198, 300, 311, 321, 326, 370, 401, 660, 662, 674, 692, 749, 759], "ζ = 1/2": [34, 38, 42, 47, 72, 77, 77, 89, 96, 100, 113, 135, 147, 148, 174, 178, 184, 197, 303, 309, 319, 325, 374, 399, 660, 663, 676, 690, 750, 758]}}, "density_of_states": {"bin_width_cm-1": 40, "percent_of_modes": [3, 15, 18, 12, 11, 1, 0, 6, 8, 5, 0, 0, 0, 0, 0, 0, 4, 9, 8, 0], "percent_imaginary": 0.2}, "mean_frequency_cm-1": null, "zero_point_energy_meV_per_atom": null, "vibrational_entropy_J_per_K_mol_atoms": null, "isochoric_heat_capacity_J_per_K_mol_atoms": null}, "measured": ["Measured: highest zone-centre phonon 750 cm⁻¹ (infrared absorption)."], "structure": {"cell": {"a": 4.638, "b": 5.937, "c": 7.102, "beta": 106.33}, "sites": [["Ba", "2e", 0.1608, 0.25, 0.3107], ["Te", "2e", 0.4292, 0.25, 0.8505], ["O", "2e", 0.8453, 0.25, 0.8872], ["O", "4f", 0.3223, 0.0123, 0.672]], "relaxed_in": "r²SCAN", "starting_structure": "a measured one from the Crystallography Open Database"}, "ground_state": {"method": "r²SCAN", "program": "our DFT code", "energy_above_hull_meV_per_atom": 0, "magnetic_order": "none"}, "notes_on_the_results": {"notes": ["There are imaginary modes at 1 of the 8 wavevectors that were calculated. The lowest calculated mode is 37i cm⁻¹ at q = (1/2, 0, 0). It has 63% of its kinetic energy on O, 19% on Ba and 18% on Te, and moves the atoms mostly along b. O moves furthest. So the crystal would distort at 0 K, unless zero-point motion prevents it. Heat can make such a structure stable, which harmonic phonons can't show.", "The sums over the modes don't count as values, since they need every mode to be real. With every imaginary mode, which is 0.2% of all, taken as a real one of the same size, the sums over the zone give a mean frequency of 277 cm⁻¹, a zero-point energy of 51.4 meV per atom, and at 298 K an entropy of 29.9 and a heat capacity of 20.6 J/(K·mol of atoms). The lowest gap in the spectrum runs from 215 to 298 cm⁻¹."]}, "run_times": {"this_property": ["Our DFT code, r²SCAN single point, 19 runs (10 atoms, 96 k-points): 15 to 22 s each on 4 vCPUs (AMD EPYC), summing to 5.8 min.", "Our DFT code, r²SCAN single point, 59 runs (20 atoms, 48 k-points): 7 to 20 s each on 16 vCPUs (AMD EPYC), summing to 12 min.", "Our DFT code, r²SCAN DFPT permittivity and Born charges with their ground state (10 atoms, 48 k-points, further k-points of its own for the field's response): 20 s on 16 vCPUs (AMD EPYC).", "phonopy, phonon spectrum and thermal properties from given force constants (10 atoms): 3 s on 4 vCPUs (Intel Xeon).", "phonopy, phonon density of states from given force constants (10 atoms): 2 s on 4 vCPUs (Intel Xeon).", "phonopy, phonon dispersion from given force constants (10 atoms): 2 s on 4 vCPUs (Intel Xeon).", "Together these used 3.7 vCPU-hours."]}}